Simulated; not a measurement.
{"property": "XPS core-level shifts at a defect", "host": "bixbyite Sc₂O₃", "formula": "Sc2O3", "space_group": "Ia-3", "defect": "F on a site of O", "symbol": "F_O(-1)", "charge": -1, "series": ["Core-level shifts of F in bixbyite Sc₂O₃", "Core-level shifts of the host's atoms around a guest on a site of O in bixbyite Sc₂O₃"], "method": "Every value is calculated by DFT, and not measured, in the plane-wave PAW program VASP 6.6.1. The cell has 160 sites, on a lattice from r²SCAN in our DFT code, with one mean-value k-point, a cutoff of 410 eV and the PAW files F, O and Sc_sv. The start is the lowest state of this charge in an earlier search of many sites, shapes and spins, in r²SCAN and HSE06. Its relaxation is in the meta-GGA r²SCAN, as a closed shell. That state's bonds, charges and core levels are used to choose at most three atoms, within 5.5 Å of the defect. On that structure, r²SCAN, the screened hybrid HSE06 and the GGA PBEsol give each one's binding energy as the difference of two total energies (ΔSCF), without and with a whole core hole. Its electron leaves the cell, the valence electrons relax, and the atoms and the other core electrons are held. The hole has no spin, and there is no spin–orbit coupling. Such an energy holds a constant of the PAW file, so only its shift is given, from a reference in the same supercell. Our own code aligns each cell with the perfect one by its far atoms' core levels, and takes out the potential of a charged defect's images, as Kumagai and Oba's point charges (Phys. Rev. B 89, 195205) in the crystal's calculated static permittivity. Bader charges are from critic2, with the smooth valence density summed in the whole density's basins, so they can differ from all-electron ones. The warm-ups start from neutral atoms' density, which in a charged cell draws a harmless warning from VASP's mixer (BRMIX).", "definitions": "A positive shift is to a higher binding energy. It's that between two peaks of one sample, with one Fermi level, in the limit of few defects. A defect that moves the Fermi level also moves all the peaks together, which isn't counted. A charged defect's own potential is counted, with no screening by free carriers or by a nearby defect of the other sign. The initial-state part is from the Kohn–Sham core level in the ground state, and the screening part is the rest, which is negative where the electrons screen the hole better than at the reference. The final state is the one that an SCF with a closed shell reached, and there are no satellites, widths or intensities. Few atoms lie beside a dilute defect, so a shift doesn't show that its peak could be seen. A small v is a vacancy.", "lab_check": "This method missed its lab check, whose mark was a mean miss of 25%. On 36 shifts of a host's atom with one or two known bonds changed, r²SCAN's mean miss was 0.63 eV, or 56% of the measured shifts' mean size (59% in HSE06 and 52% in PBEsol). Of the 34 that were measured at 0.3 eV or more, it gave 33 the right sign and 1 almost no shift, but it gave the smaller shift of Si–H in silicon the wrong sign. All are lines of O, C, Si, Ge or As, so no metal's line was checked, and none was measured at a lone defect in a bulk crystal. They are of the same bond at a surface, at an interface or in a film, where its strain, screening and charge differ. Our shift was too large in 13 of the 14 where our defect was charged (mostly O–H), and too small in 15 of the 22 where it was neutral. On 6 shifts between two forms of a guest, mostly in heavily doped or implanted samples, r²SCAN's mean miss was 2.55 eV (89%), with every sign right. Most of that miss is from two shifts in SiO₂ between forms of opposite charge, which it made about 2.5 times too large.", "known_error": "In our tests in r²SCAN, a cell about twice as large moved 35 shifts at 16 charged defects by a mean 0.02 eV (1.5% of their mean size) and at most 0.08, and 12 shifts at 6 neutral ones by a mean 0.04 eV (6%) and at most 0.15, at a deep defect in silicon. A cutoff of 600 eV with harder PAW files for the light elements moved 20 shifts by a mean 0.01 eV (0.7%). Like atoms' core levels in the perfect cells differ by up to 0.04 eV, and mostly by under 0.01, so a shift of under 0.1 eV means little. Searching 61 defects again, with three times the random moves, found a lower state at 7 of their 183 stable charges (4%).", "lines": [{"line": "F 1s", "atom": "F1", "which": "the defect's own F", "neighbours_in_r²SCAN": "4 Sc at 2.14 to 2.60 Å and 4 O at 2.67 to 2.76 Å", "Bader_charge_in_r²SCAN_e": -0.84, "against": "the line of F_O(+1) in the same crystal", "shift_eV": {"r²SCAN": -0.86, "HSE06": -0.9, "PBEsol": -0.84}, "agreement_between_methods": "The three methods agree on the sign. They span 0.06 eV, or 7% of their mean size.", "parts_in_r²SCAN_eV": {"initial_state": -0.76, "screening": -0.1}, "alignment_and_images_included_in_r²SCAN_eV": -0.37, "reference_sites_in_r²SCAN": [{"neighbours": "4 Sc at 2.18 to 2.31 Å and 5 O at 2.69 to 2.75 Å", "Bader_charge_e": -0.84}]}, {"line": "Sc 2p", "atom": "Sc5", "which": "the Sc whose bonds the defect changes most, or one of several such, which is on or near a site of its own, 2.6 Å from the nearest part of the defect", "neighbours_in_r²SCAN": "5 O at 2.04 to 2.26 Å and 1 F at 2.60 Å", "Bader_charge_in_r²SCAN_e": 1.54, "against": "the line of Sc on the same kind of site in the perfect crystal", "shift_eV": {"r²SCAN": -2.37, "HSE06": -2.94, "PBEsol": -2.02}, "shift_from_the_mean_line_of_all_its_sites_eV": {"r²SCAN": -2.4, "HSE06": -2.97, "PBEsol": -2.04}, "agreement_between_methods": "The three methods agree on the sign. They span 0.92 eV, or 38% of their mean size.", "parts_in_r²SCAN_eV": {"initial_state": -1.16, "screening": -1.21}, "alignment_and_images_included_in_r²SCAN_eV": -0.16, "reference_sites_in_r²SCAN": [{"share": 0.25, "neighbours": "6 O at 2.12 Å", "Bader_charge_e": 2.08, "shift_from_the_mean_eV": 0.07}, {"is_this_atom's": true, "share": 0.75, "neighbours": "6 O at 2.08 to 2.16 Å", "Bader_charge_e": 2.07, "shift_from_the_mean_eV": -0.02}]}, {"line": "O 1s", "atom": "O18", "which": "of the O at and around the defect, the one with the largest initial-state shift, which is on or near a site of its own, 4.3 Å from the nearest part of the defect", "neighbours_in_r²SCAN": "4 Sc at 2.02 to 2.10 Å", "Bader_charge_in_r²SCAN_e": -1.37, "against": "the line of O in the perfect crystal", "shift_eV": {"r²SCAN": -0.41, "HSE06": -0.48, "PBEsol": -0.32}, "agreement_between_methods": "The three methods agree on the sign. They span 0.16 eV, or 40% of their mean size.", "parts_in_r²SCAN_eV": {"initial_state": -0.36, "screening": -0.05}, "alignment_and_images_included_in_r²SCAN_eV": -0.14, "reference_sites_in_r²SCAN": [{"neighbours": "4 Sc at 2.08 to 2.16 Å", "Bader_charge_e": -1.38}]}], "structure_in_r²SCAN": {"shape": "One F lies on a 4-fold site of O, with 4 Sc at 2.14 to 2.60 Å and 4 O at 2.67 to 2.76 Å.", "largest_force_eV_per_Å": 0.03, "triplet_above_the_closed_shell_at_this_structure_and_k_point_eV": 0.59, "nearest_and_most_shifted_atoms": {"columns": "atom, x, y and z (Å from the defect's middle), Bader charge (e), and initial-state shift (eV; F 1s, O 1s and Sc 2p) from its own site in the perfect crystal, or for one of the defect's own atoms from its reference", "rows": ["F1 0.000 0.000 0.000 -0.84 -0.76", "Sc2 0.879 -1.146 -1.576 +2.07 +0.05", "Sc3 0.817 1.446 1.397 +2.08 +0.10", "Sc4 -1.348 1.395 -1.153 +2.07 +0.08", "Sc5 -1.869 -0.894 1.576 +1.54 -1.16", "O6 -0.583 0.070 -2.600 -1.39 -0.02", "O7 -0.589 2.632 0.379 -1.39 -0.02", "O8 -0.519 0.427 2.676 -1.40 -0.13", "O9 1.756 -2.129 -0.004 -1.38 -0.06", "O10 -2.772 0.410 -0.034 -1.40 -0.21", "O11 2.111 0.423 -2.219 -1.39 -0.09", "O12 2.092 2.299 -0.059 -1.39 -0.08", "O13 -0.440 -2.232 2.153 -1.38 -0.32", "O14 2.192 0.104 2.244 -1.38 -0.03", "O15 -0.462 -2.621 -2.220 -1.38 -0.08", "O16 -2.690 -2.267 0.286 -1.38 -0.26", "Sc17 0.835 -3.568 1.316 +2.07 -0.36", "O18 -3.314 0.151 2.662 -1.37 -0.36", "Sc19 -4.101 1.410 1.296 +2.07 -0.39", "Sc20 -1.385 -3.402 3.660 +1.90 -0.86", "Sc21 -4.006 -3.451 1.426 +1.95 -0.70"]}, "references": {"F_O(+1)": "One F lies on a 4-fold site of O, with 4 Sc at 2.18 to 2.31 Å and 5 O at 2.69 to 2.75 Å."}, "primitive_cell_Å": ["4.9169 4.9169 4.9169", "4.9169 -4.9169 -4.9169", "-4.9169 4.9169 -4.9169"], "supercell_matrix": [[1, 2, 1], [-2, -1, -1], [-1, 0, 1]], "nearest_image_Å": 13.9}, "run_times": ["r²SCAN relaxation in VASP, with core levels and a triplet's single point, 2 runs (160 atoms): 1,519 to 1,895 s each on 16 vCPUs (AMD EPYC).", "r²SCAN relaxation of the perfect cell in VASP, with core levels (160 atoms): 527 s on 16 vCPUs (AMD EPYC).", "r²SCAN single point in VASP, and its Bader charges in critic2, 3 runs (160 atoms): 238 to 494 s each on 16 vCPUs (AMD EPYC, Intel Xeon).", "r²SCAN single points without a core hole and with each, in VASP, from a semilocal warm-up, 4 runs (160 atoms): 602 to 2,616 s each on 16 vCPUs (AMD EPYC).", "HSE06 single point without a core hole, in VASP, from a semilocal warm-up, 3 runs (160 atoms): 1,832 to 3,924 s each on 16 vCPUs (AMD EPYC, Intel Xeon).", "HSE06 single point with a core hole, in VASP, from a semilocal warm-up, 7 runs (160 atoms): 1,684 to 2,953 s each on 16 vCPUs (AMD EPYC, Intel Xeon).", "PBEsol single points without a core hole and with each, in VASP, from a semilocal warm-up, 4 runs (160 atoms): 275 to 1,525 s each on 16 vCPUs (AMD EPYC, Intel Xeon).", "PBEsol single point without a core hole, in VASP, from a semilocal warm-up (160 atoms): 157 s on 16 vCPUs (AMD EPYC)."]}